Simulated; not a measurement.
{"formula": "TiAg2Zn4", "space_group": "Cmmm", "property": "a calculation that gave no result", "of": {"calculation": "a calculation of field gradients", "settings": {"element": "Zn", "spin_orbit": false}}, "method": {"name": "a calculation of field gradients, for the crystal as relaxed in r²SCAN", "program": "dft"}, "notes": ["The remaining notes are on the crystal's structure and ground state.", "r²SCAN can give a metal moments that are too large, or that the real one lacks, and can choose the wrong order."], "caution": "The crystal's structure or ground state is in some doubt; see the notes after the results.", "structure": {"cell": {"a": 2.855, "b": 27.105, "c": 2.811}, "sites": [["Ti", "2a", 0, 0, 0], ["Ag", "4j", 0, 0.2953, 0.5], ["Zn", "4i", 0, 0.1348, 0], ["Zn", "4j", 0, 0.429, 0.5]], "relaxed_in": "r²SCAN", "starting_structure": "a calculated one from the Alexandria database"}, "ground_state": {"method": "r²SCAN", "program": "dft", "energy_above_hull_meV_per_atom": 81, "magnetic_order": "ferromagnetic", "kind_of_order_is_decided_in_this_method": false}, "notes_on_the_results": {"notes": ["The electrons settled in another state when they were calculated again.", "The remaining notes are on the crystal's structure and ground state.", "The magnetic order is undecided, since the lowest states are too close to rank with confidence."]}, "run_times": {"this_calculation": ["r²SCAN single point with electric field gradients, 3 runs (7 atoms, 3,696 k-points, spin-polarised): 3.7 to 4.7 min each on 16 vCPUs (AMD EPYC), summing to 12 min."]}}